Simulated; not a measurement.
{"formula": "GaRhO3", "space_group": "R-3", "property": "refractive index and optical absorption", "method": {"name": "r²SCAN by independent particles, moved to HSE06's gap, without excitons, local fields, phonons or spin–orbit coupling", "program": "dft", "known_error": "In our tests on 54 crystals with direct gaps over 1.2 eV, it missed the refractive index measured below the gap by 3% on average, while Abbe numbers were about a quarter too high, and absorption near the edge was often only half the measured."}, "notes": ["If this gap lies between the filled and the empty d levels of Rh, excitations within that shell can absorb light far below it.", "The onsets share the error of HSE06's gap. In our tests on 13 compounds of Ru, Rh or Os without moments, to which it gave under 2.3 eV, HSE06's gap was always wider than the measured one, by 0.35 eV on average.", "Coordinates of k are in the reciprocal axes of the conventional cell.", "The remaining notes are on the crystal's structure and ground state.", "In our tests on compounds of Rh, Ir, Pd, Pt or Au with oxygen or a halogen, the gap in r²SCAN was typically 30 to 50% narrower than HSE06's, which may itself be too wide."], "structure": {"cell": {"a": 5.081, "c": 13.67}, "sites": [["Ga", "6c", 0, 0, 0.1418], ["Rh", "6c", 0, 0, 0.345], ["O", "18f", 0.0027, 0.3031, 0.7531]], "relaxed_in": "r²SCAN", "starting_structure": "a calculated one from the Alexandria database"}, "values": {"refractive_index_at_long_wavelengths": 2.38, "electronic_permittivity": 5.67, "refractive_index_at_589_nm": 2.49, "refractive_index_at_589_nm_by_polarisation": {"across c": 2.47, "along c": 2.55}, "birefringence_at_long_wavelengths": 0.051, "birefringence_at_589_nm": 0.079, "abbe_number": 15, "onset_of_direct_absorption_at_1_per_μm_eV": 3.39, "onset_above_band_gap_eV": 0.04, "onset_of_direct_absorption_at_10_per_μm_eV": 3.48, "direct_absorption_at_589_nm_per_μm": 0, "efficiency_of_an_ideal_solar_cell_0.5_μm_thick_by_direct_absorption_percent": 1.7}, "ground_state": {"method": "r²SCAN", "program": "dft", "energy_above_hull_meV_per_atom": 70, "magnetic_order": "none"}, "notes_on_the_results": {"notes": ["Every transition is moved up by 1.56 eV, which makes the least direct gap 3.39 eV, as in HSE06. The band gap in HSE06 is 3.35 eV, and without phonons nothing is absorbed between the two.", "The transition across r²SCAN's least direct gap, at a point near k = (0.48, −0.33, 1.03), is weak: its Kane energy 2|p|²/m is 0.26 eV, as a mean over polarisations (0.09 across c and 0.62 along c). No transition at that point up to 3.0 eV higher has a mean Kane energy of 1 eV. But absorption is strong just above that gap, so the transition across the least direct gap doesn't describe the edge.", "Up to 10 eV, the mean ε₂, smoothed by 0.1 eV, has peaks of 4.7 at 4.5 eV and 11 at 7.0 eV.", "The remaining notes are on the crystal's structure and ground state.", "The crystal lies 70 meV per atom above another structure of this formula, one from our own calculations in space group P6_3/mmc."]}, "run_times": {"this_property": ["HSE06 single point with band energies (10 atoms, 98 k-points, bands at 6 k-points): 16 s on 16 vCPUs (AMD EPYC).", "r²SCAN single point with independent-particle optics (10 atoms, 196 k-points, 84 bands, k·p interpolation between the k-points): 41 s on 4 vCPUs (AMD EPYC).", "r²SCAN single point with independent-particle optics (10 atoms, 196 k-points, 1 k-point for the optics, 24 empty bands): 12 s on 4 vCPUs (AMD EPYC).", "Together these used 7.8 vCPU-minutes."]}}